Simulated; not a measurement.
{"film": "amorphous In₂O₃", "defect": "an oxygen vacancy", "method": "Plane-wave PAW DFT in VASP 6.6.1, with the potentials In_d, Ga_d_GW, Zn, O and H, at 450 eV, in a periodic amorphous cell of about 72 metal atoms, made self-consistent at the one k-point (¼, ¼, ¼). Each run begins with a rough one in PBEsol, which in a charged cell gives a BRMIX warning, as it starts from neutral atoms. Every run is a single point at a structure that r²SCAN relaxed in our DFT code, in a cell that a learned potential had quenched. A defect's structure is a minimum from a search about one site. It needn't be the lowest there, nor its charge the stable one. The cell has one defect for about 100 O, and a uniform background cancels any charge. Its O are matched to the perfect film's by the least movement, which also names any vacant site, and a distance from the defect is from the nearest of that site and its H. r²SCAN and LAK are meta-GGAs, and HSE06 is a screened hybrid. A quadrupole coupling, as NMR sees it, is C_Q = eQV_zz/h, where V_zz is the largest principal value in size of the electric field gradient at the nucleus, with the atoms at rest and no spin. η is that tensor's asymmetry, from 0 to 1, and near 1 the sign of C_Q means little. Q is 2.85783 for ²H, −25.58 for ¹⁷O, 772 for ¹¹⁵In, 107 for ⁷¹Ga and 122 for ⁶⁷Zn, in mb (Pyykkö, Mol. Phys. 116, 1328, 2018), the last good to 8%. The cores are frozen, so their polarisation is left out. The atoms described are any H, any hydroxyl's O, the nearest metal to any H on metal and, where electrons are trapped, the nearby metal or pair of metals whose spheres gain most s electrons in r²SCAN. Beside an H, those must also match the metals that hold the electrons in our DFT code. If that leaves no O or no metal, the most changed one is added, which is that within 4 Å whose 1s level the defect moves most, up or down. In, Ga and Zn count as bonded to O within 2.65, 2.35 and 2.5 Å, and to H within 2.45, 2.2 and 2.25, and H to O within 1.3.", "film's_making": "The film is modelled by 7 cubic, periodic and stoichiometric cells of 180 atoms, with no surface and no hydrogen of their own. A learned potential cooled each from a melt, at 30 K/ps from 1,900 to 700 K, at no pressure. Most compositions were cooled more slowly, but those like this one then tend to crystallise. 5 more of this film's cells were dropped for beginning to crystallise. r²SCAN relaxed the cells to zero pressure, though a cube keeps a shear stress of about 1 GPa, and aged them: it put a vacancy (neutral, and +2) or a proton at each O, or a hydride beside each metal atom, relaxed, undid that and relaxed again, and kept any form that was over 0.04 eV lower with no O–O or metal–metal bond. A wider search can still find lower ones. A sputtered or ALD film isn't made so, and its structure may differ.", "known_errors": "Against PySCF's r²SCAN with all electrons in 11 small molecules, the gradients at In, Ga and Zn were on average 10 to 12% too small with the usual potentials, and 2 to 4% with semicore ones, which free the next s and p shells. With either they were about 4% too small at O, and 3% too large at H. In four cells of amorphous InGaZnO₄, semicore potentials raised In's by 10%, Ga's by 9% and Zn's by 4%. No value here is corrected for that. In five defects' cells with the usual potentials, a cutoff of 600 eV or four k-points moved an element's in r²SCAN by under 1% on average. No larger cell was tried, and no second code has repeated a film.", "lab_check": "Against seven measured couplings of Zn, Ga and O in crystalline oxides and hydroxides, r²SCAN's median miss was 20%, which misses our bar of 15%, LAK's 20% and HSE06's 18%. r²SCAN's were 20 to 26% too small at three Ga, 43% at the one Zn, and up to 17% too large at three O. With semicore potentials, which we tried afterwards, its median miss was 18%. We found none at In or H, or in a film.", "series": "Quadrupole couplings: oxygen vacancies in amorphous In₂O₃", "cell": {"name": "cell 5, site 125", "atoms_with_no_defect": "In72 O108", "side_Å": 13.43, "film's_density_g/cm³": 6.77}, "charge": "+2", "metals_about_the_vacant_site_in_the_perfect_film": "In4", "atoms_within_4_Å_of_the_defect_or_described_below,_by_their_numbers_in_this_cell,_xyz_in_Å": "the vacant site: 0.00 0.00 0.00; O 155: -2.17 0.54 -0.63; In 0: -1.86 -1.62 0.07; In 39: -0.92 2.20 -0.68; In 10: -0.59 0.18 2.45; O 149: 2.18 0.90 0.93; O 142: -0.74 2.02 1.50; In 61: 2.55 -0.25 -0.70; O 77: 1.37 -1.60 -2.03; O 157: 0.58 -1.47 2.62; O 104: -1.67 -1.76 -2.12; O 129: -2.31 -1.03 2.03; O 105: -0.67 -3.27 0.45; O 146: 2.55 -2.24 0.17; In 30: 1.39 2.60 1.85; O 90: 0.71 3.48 -0.18; In 27: 0.88 -3.32 -0.93; In 52: 0.13 -1.34 -3.64", "about_this_form": ["A wider search in r²SCAN has since found a lower form at this site and charge."], "nuclei": [{"nucleus": "¹⁷O of atom 155", "is": "the most changed O within 4 Å", "neighbours_(and_how_many_O_each_metal_has)": "In at 2.08 Å (5 O), In at 2.20 Å (6 O), In at 2.29 Å (5 O), In at 2.45 Å (6 O)", "from_the_defect_Å": 2.32, "in_the_perfect_film": "In at 2.10 Å (6 O), In at 2.11 Å (6 O), In at 2.23 Å (6 O), In at 2.32 Å (6 O)", "moved_from_there_Å": 0.37, "in_the_perfect_film_in_r²SCAN": {"C_Q_MHz": 2.79, "η": 0.47}, "C_Q_MHz": {"r²SCAN": 3.95, "LAK": 3.66, "HSE06": 4.19}, "η": {"r²SCAN": 0.28, "LAK": 0.3, "HSE06": 0.27}}, {"nucleus": "¹¹⁵In of atom 0", "is": "the most changed metal within 4 Å", "neighbours": "O at 2.06, 2.08, 2.09, 2.20 and 2.29 Å; nearest metal In at 3.00 Å", "from_the_defect_Å": 2.47, "in_the_perfect_film": "O at 2.14, 2.14, 2.17, 2.21, 2.22 and 2.32 Å; nearest metal In at 3.00 Å", "moved_from_there_Å": 0.27, "in_the_perfect_film_in_r²SCAN": {"C_Q_MHz": 74, "η": 0.47}, "C_Q_MHz": {"r²SCAN": 305, "LAK": 301, "HSE06": 324}, "η": {"r²SCAN": 0.16, "LAK": 0.16, "HSE06": 0.15}}], "other_atoms_within_4_Å": {"columns": "the atom (and its neighbours), its distance from the defect in Å, C_Q in MHz in the perfect film in r²SCAN, the same here in r²SCAN, LAK and HSE06, and η here in r²SCAN", "rows": ["In 39 (5 O, was 6 O) 2.48 202 244 238 260 0.85", "In 10 (5 O, was 6 O) 2.52 -262 -274 -273 -290 0.63", "O 149 (In3) 2.53 4.99 4.97 4.57 5.25 0.88", "O 142 (In4) 2.62 -1.20 -1.47 -1.49 -1.49 0.94", "In 61 (5 O) 2.66 209 -266 -262 -283 0.99", "O 77 (In4) 2.92 2.62 2.38 1.99 2.63 0.25", "O 157 (In3) 3.06 5.34 5.70 5.36 5.96 0.46", "O 104 (In4) 3.22 1.89 2.09 1.98 2.21 0.32", "O 129 (In3) 3.24 4.78 5.22 4.75 5.57 0.77", "O 105 (In3, was In4) 3.37 4.55 5.17 4.84 5.42 0.31", "O 146 (In4) 3.40 -0.53 -0.78 -0.83 -0.79 0.72", "In 30 (6 O) 3.48 -184 -112 -112 -118 0.78", "O 90 (In4) 3.56 -3.40 -3.15 -3.04 -3.26 0.41", "In 27 (5 O) 3.56 257 245 242 258 0.07", "In 52 (5 O) 3.89 -242 -218 -217 -229 0.70"]}, "run_times": ["r²SCAN ground state, with core levels and field gradients, in VASP, 2 runs (179 to 180 atoms): 463 to 911 s each on 16 vCPUs (AMD EPYC).", "LAK ground state, with core levels and field gradients, in VASP (179 atoms): 899 s on 16 vCPUs (Intel Xeon).", "HSE06 ground state, with core levels and field gradients, in VASP (179 atoms): 2,507 s on 16 vCPUs (AMD EPYC)."]}